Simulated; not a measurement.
{"formula": "ZrCuAu", "space_group": "I4mm", "property": "plasma frequency and Fermi velocity", "method": {"name": "r²SCAN", "program": "The DFT code and BoltzTraP2 26.3.1", "known_error": "In our tests on 28 metals, its plasma frequencies missed the measured ones by 13% in the median and were mostly too high, most of all in the magnets Fe and FeSn, at 1.7 and 2.6 times the measured."}, "notes": ["BoltzTraP2 interpolated the bands from 480 irreducible k-points. The sums over the Fermi surface are at 300 K, without spin–orbit coupling. The plasma frequency is Drude's, unscreened. All electrons are taken to have one mean free path λ, which isn't calculated. Correlations that make electrons heavier are left out.", "These are the figures of the magnetic order that is given, and can change much with that order."], "caution": "The crystal's structure or ground state is in some doubt; see the notes after the results.", "structure": {"cell": {"a": 3.435, "c": 8.697}, "sites": [["Zr", "2a", 0, 0, 0], ["Cu", "2a", 0, 0, 0.3313], ["Au", "2a", 0, 0, 0.6784]], "relaxed_in": "r²SCAN", "starting_structure": "a calculated one from the Open Quantum Materials Database"}, "values": {"plasma_frequency_eV": 2.85, "rms_fermi_velocity_1e5_m_per_s": 4.1, "resistivity_times_mean_free_path_1e-16_ohm_m2": 26.8, "lowest_plasma_frequency_eV": 2.33, "highest_plasma_frequency_eV": 3.07, "resistivity_times_mean_free_path_along_best_axis_1e-16_ohm_m2": 22.1, "resistivity_times_mean_free_path_along_worst_axis_1e-16_ohm_m2": 45.9}, "ground_state": {"method": "r²SCAN", "program": "dft", "energy_above_hull_meV_per_atom": 61, "magnetic_order": "antiferromagnetic", "kind_of_order_is_decided_in_this_method": false}, "notes_on_the_results": {"notes": ["The plasma frequency is 3.07 eV in the ab plane and 2.33 along c, with a root mean square of 2.85. On their own k-mesh, these sums have 0.32 states per eV and atom at the Fermi level.", "The resistivity times λ is 22.1 × 10⁻¹⁶ Ω m² in the ab plane and 45.9 along c, with a harmonic mean of 26.8.", "The remaining notes are on the crystal's structure and ground state.", "The magnetic order is undecided, since the lowest states are too close to rank with confidence. DFT often gives a metal weak moments that the real one lacks, so this one's may not be real."]}, "run_times": {"this_property": ["r²SCAN single point with band energies, 5 runs (6 atoms, 2,000 k-points, spin-polarised): from 25 s (bands at 192 k-points) to 41 s (bands at 84 k-points) on 16 vCPUs, summing to 2.8 min.", "BoltzTraP2, band interpolation and Boltzmann transport, 3 runs (6 atoms, 8 bands): from 5 s (84 irreducible k-points) to 7 s (480 irreducible k-points) on 4 vCPUs (Intel Xeon), summing to 17 s.", "Together these used 46 vCPU-minutes."]}}